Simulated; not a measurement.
{"formula": "GaAs", "space_group": "F-43m", "property": "Seebeck coefficient against doping and temperature", "of": {"carriers": "electrons"}, "method": {"name": "Boltzmann equation at a constant relaxation time, on r²SCAN's bands with spin–orbit coupling", "program": "The DFT code and BoltzTraP2 26.3.1", "known_error": "In our tests on 18 doped crystals with gaps under 1 eV in r²SCAN, it missed 76 measured coefficients by 24 μV/K in the median, and nine in ten by under 100."}, "notes": ["BoltzTraP2 interpolated the bands from 126 k-points that symmetry leaves distinct, and misses further points near the edges by about 1 meV.", "Each mass is that of one parabolic band with as many electrons and the same conductivity or Seebeck coefficient.", "While one sign of carrier conducts, the coefficient depends on how the relaxation time changes with energy, and not on its length. The second set of values has scattering in proportion to the density of states, which in doped crystals missed measurements by more, nearly always falling short, and sometimes had the wrong sign.", "Doping only moves the Fermi level in the static crystal's bands, which is crude at 10²¹ per cm³. Phonon drag and polarons are left out, and whether the crystal can be so doped or so heated isn't calculated."], "caution": "Some of these results are doubtful; see the notes after them.", "structure": {"cell": {"a": 5.666}, "sites": [["Ga", "4a", 0, 0, 0], ["As", "4c", 0.25, 0.25, 0.25]], "relaxed_in": "r²SCAN", "starting_structure": "a measured one from the Crystallography Open Database"}, "values": {"net_doping_per_cm3": [1e+18, 1e+19, 1e+20, 1e+21], "seebeck_coefficient_microvolt_per_K": {"300 K": [-138, -44, -76, null], "600 K": [-232, -122, -130, null], "900 K": [-347, -220, -175, null]}, "seebeck_coefficient_with_scattering_by_density_of_states_microvolt_per_K": {"300 K": [-90, -9, 17, null], "600 K": [-161, -25, 51, null], "900 K": [-224, -64, 37, null]}, "conductivity_over_relaxation_time_1e18_per_ohm_m_s": {"300 K": [0.46, 3.3, 19, null], "600 K": [0.4, 3.0, 18, null], "900 K": [0.32, 2.6, 17, null]}, "undoped_seebeck_coefficient_microvolt_per_K": {"600 K": -524, "900 K": -353}, "undoped_seebeck_coefficient_with_scattering_by_density_of_states_microvolt_per_K": {"600 K": -696, "900 K": -457}, "undoped_conductivity_over_relaxation_time_1e18_per_ohm_m_s": {"600 K": 0.00077, "900 K": 0.023}, "undoped_carriers_of_each_sign_per_cm3": {"600 K": 1600000000000000.0, "900 K": 5.9e+16}, "fermi_level_above_the_conduction_band_bottom_eV": {"300 K": [0.06, 0.25, 0.47, null], "600 K": [0.01, 0.22, 0.44, null], "900 K": [-0.07, 0.15, 0.4, null]}, "conductivity_mass_in_electron_masses": {"300 K": [0.062, 0.086, 0.15, null], "600 K": [0.07, 0.094, 0.15, null], "900 K": [0.09, 0.11, 0.16, null]}, "seebeck_mass_in_electron_masses": {"300 K": [0.055, 0.069, 0.56, null], "600 K": [0.063, 0.11, 0.54, null], "900 K": [0.11, 0.18, 0.55, null]}, "highest_power_factor_over_relaxation_time_1e10_W_per_m_K2_s": {"300 K": 11, "600 K": 36, "900 K": 71}, "doping_at_that_power_factor_per_cm3": {"300 K": 1e+20, "600 K": 2e+20, "900 K": 2e+20}, "seebeck_coefficient_at_that_power_factor_microvolt_per_K": {"300 K": -67, "600 K": -110, "900 K": -142}, "with_a_coefficient_of_at_least_100_microvolt_per_K": {"highest_power_factor_over_relaxation_time_1e10_W_per_m_K2_s": {"300 K": 0.87}, "doping_at_that_power_factor_per_cm3": {"300 K": 1e+18}, "seebeck_coefficient_at_that_power_factor_microvolt_per_K": {"300 K": -136}}, "gap_of_these_bands_eV": 0.86}, "ground_state": {"method": "r²SCAN", "program": "dft", "energy_above_hull_meV_per_atom": 0, "magnetic_order": "none"}, "notes_on_the_results": {"notes": ["The bands have a gap of 0.86 eV, against a gap of 0.96 eV without spin–orbit coupling.", "Within 0.3 eV of their bottom, the conduction bands have minima at Γ (one valley).", "The undoped values hang on the gap, and the coefficient above all on the assumption that electrons and holes have the same relaxation time. At 600 and 900 K they hold only for a perfect crystal, since a real one's defects can outnumber so few carriers. At 300 K the gap is too wide for the sums to give them.", "A null Seebeck coefficient at one doping is where the Fermi level would lie over 0.5 eV beyond the gap, which wasn't calculated.", "The highest power factor is sought among the dopings of 10¹⁷ to 10²¹ per cm³ that give the coefficient the carriers' own sign, and leave the Fermi level within 0.5 eV of the gap. At 600 and 900 K it is still rising at one of those limits. At 300 K its coefficient is under 100 μV/K in size, so the carriers' own conduction of heat would leave a poor thermoelectric.", "The remaining notes are on the crystal's structure and ground state.", "At its size, the gap in r²SCAN is typically 20 to 40% too narrow, by our tests, and can be under half the real one."]}, "run_times": {"this_property": ["r²SCAN+SOC single point with band energies, 4 runs (2 atoms, 7×7×7 k-mesh): from 4 s (bands at 7 k-points) to 11 s (bands at 35 k-points) on 4 vCPUs, summing to 31 s.", "BoltzTraP2, band interpolation and Boltzmann transport (2 atoms, 10 bands, 126 irreducible k-points): 19 s on 4 vCPUs (AMD EPYC).", "BoltzTraP2, band interpolation and search for valleys (2 atoms, 10 bands, 126 irreducible k-points): 31 s on 4 vCPUs (AMD EPYC).", "Together these used 5.4 vCPU-minutes."]}}